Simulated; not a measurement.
{"property": "nucleation of a metal on a surface: a small cluster, flat against heaped", "metal": "Co", "atoms": 6, "substrate": "bare monoclinic WO₃(001)", "series": ["Co clusters on bare monoclinic WO₃(001), by the number of atoms", "Clusters of 6 atoms on bare monoclinic WO₃(001), by the metal", "Clusters of 6 Co atoms, by the substrate"], "slab": "The slab was cut from the bulk crystal, with 4 layers of octahedra, of which the lowest 2 are held. Half of the outer W keep their upright O. Its back is bare and relaxed. Its cell has 128 atoms. The crystal's relaxed lattice is up to 2.5% from the measured one (Acta Cryst. B 25, 1420), and the slab's W planes lie 3 to 4% further apart than in that relaxed crystal. A metal can give electrons to this oxide's low empty band. Its energies would then depend more on the cell, the k-mesh and any self-trapping, which weren't tested here.", "method": "Plane-wave PAW DFT, with a dipole correction, a 2×2 k-mesh and 0.03 eV of Gaussian smearing, from which the energies are extrapolated to none. r²SCAN+rVV10 (cutoff 570 eV) chose the structures. PBEsol (510 eV) and rev-vdW-DF2 (510 eV) relaxed those again wherever they give a value, with no wider search. All are on r²SCAN+rVV10's lattice. HSE06+D3(BJ) (510 eV) gives single points on r²SCAN+rVV10's structures. In the DFT code each final energy had a search for lower electronic states with collinear spins, which doesn't try every magnetic order. There is no spin–orbit, zero-point or thermal term, and no vibrations were calculated. The free atom is in each method's lowest state, which needn't be the real atom's.", "search": "The learned potentials PET-MAD-S v1.6.0 and PET-OMat-S v1.0.0 (with D3) and a third one relaxed 638 random, grown and altered starts, some of them as deep as the lone adatom, and any that split or came within 4.3 Å of its periodic image was dropped. r²SCAN+rVV10 at 450 eV on a 1×1 k-mesh shifted off Γ began to relax 33 of their low structures, and went on with 13, of which 3 had the full settings. A potential also chose some of the relaxations' steps, but every structure here ends on DFT's own forces (at most 0.06 eV/Å, or 0.08 in the other relaxed methods).", "definitions": "A cluster is heaped if an atom sits on top of others, or stands over 1.2 Å above one and clearly further from the slab, so an upright one counts. Any other is called flat, and can be tilted, puckered or even three-dimensional. Either may be a saddle. One under which a bond of the slab has parted counts apart, as reacted. Reactions, alloying and defects weren't searched for. But for their difference, the energies are of the lower of flat and heaped, and a positive binding is a gain.", "known_errors": "This method missed our own marks against measurements. In r²SCAN+rVV10, dimers' binding on metals had a median error of 47% (0.09 eV; always guessing the measured median gives 34%), too strong in 6 of 14, with the right sign in 10 of 11 changes over 0.1 eV. Lone atoms' binding, nearly all on metals, had a median error of 26% (0.53 eV; always guessing the measured median gives 15%), too strong in 21 of 26, with the right sign in 48 of 62 changes over 0.1 eV. Whether the flat cluster of six is the lower gave the observed wetting in 50 of 59 pairs, and wrongly said 'wets' in 9 and 'does not wet' in 0, while guessing that metals alone are wetted gets 50. No nitride, silica or passivated face was among these. A search of twice the effort from another seed, on 25 random pairs of this sort, ended over 0.1 eV lower for 8 of 129 structures and as much higher for 1 (by at most 1.2 eV, or 11% of that one's binding against free atoms). It found 6 forms that the first hadn't, and missed 3. With a denser mesh (and a metal one layer thicker) or a wider sheet, the binding per atom of 12 clusters of four against free atoms moved by at most 0.09 eV (2%). Heaped less flat moved by at most 0.11 eV (10% of its mean size), but for one case whose new search missed the lowest heap, by 2.0 eV.", "doubts": ["Some of these results are doubtful; see the notes after them."], "note": "Its flat form's atoms differ in height by 1.5 Å, so that form isn't a level layer.", "energies_eV": {"heaped less flat, for the whole cluster (positive if flat is lower)": {"r²SCAN+rVV10": -0.11, "PBEsol": -0.7, "rev-vdW-DF2": -0.89, "HSE06+D3(BJ)": 0.31}, "binding per atom, against lone adatoms": {"r²SCAN+rVV10": -0.65, "PBEsol": -0.08, "rev-vdW-DF2": 0.05, "HSE06+D3(BJ)": -0.97}, "binding of the last atom, against a lone adatom": {"r²SCAN+rVV10": -0.87, "PBEsol": -0.27, "rev-vdW-DF2": -0.3}, "energy per atom over the bulk metal": {"r²SCAN+rVV10": 1.32, "PBEsol": 1.46, "rev-vdW-DF2": 1.41}, "binding per atom, against free atoms": {"r²SCAN+rVV10": 3.58, "PBEsol": 4.36, "rev-vdW-DF2": 3.76, "HSE06+D3(BJ)": 2.52}, "binding against two clusters, of 4 and 2 atoms": {"r²SCAN+rVV10": -0.57, "PBEsol": 0.04, "rev-vdW-DF2": 0.03, "HSE06+D3(BJ)": -0.67}, "binding against two clusters, of 3 and 3 atoms": {"r²SCAN+rVV10": -0.64, "PBEsol": 1.18, "rev-vdW-DF2": 0.68}}, "agreement_on_the_sign": {"heaped less flat, for the whole cluster (positive if flat is lower)": "the methods disagree", "binding per atom, against lone adatoms": "the methods disagree"}, "structures_in_r²SCAN+rVV10": {"surface_cell_ang": [[10.42, 0.0], [-0.04, 10.42]], "flat": {"shape": "three-dimensional", "raised_atoms": 0, "distances_between_neighbours_ang": [2.24, 2.24, 2.3, 2.34, 2.34, 2.35, 2.48, 2.51, 2.58], "each_atom's_nearest_in_the_slab_ang": ["O 2.01, O 2.06", "O 1.94", "O 1.83", "O 1.94, O 2.10", "O 2.01, O 2.04, O 2.07, O 2.15", "O 2.01, O 2.10, O 2.10, O 2.15"], "heights_over_the_clean_slab's_highest_atom_but_H_ang": [0.0, 0.54, 0.75, 0.12, -0.72, -0.76], "largest_move_of_a_slab_atom_but_H_ang": 0.76, "bader_charge_e": 3.21, "atoms'_Hirshfeld_moments_muB": [1.9, 2.0, 2.0, 2.0, 2.0, 2.0], "moment_of_the_cell_muB": 13.3, "work_function_eV": 4.37, "binding_within_the_cluster_lifted_off_and_frozen_eV": 11.99, "binding_of_that_frozen_cluster_to_the_slab_eV": 9.36, "distance_to_its_periodic_image_ang": 6.5, "atoms_from_its_middle_ang": ["Co -1.31 -1.47 0.01", "Co 0.36 0.42 0.55", "Co 0.78 -1.77 0.76", "Co -1.87 0.80 0.13", "Co -0.12 2.34 -0.71", "Co 2.17 -0.32 -0.75"], "nearest_slab_atoms_ang": ["O 1.65 -3.10 -0.15", "O 1.71 1.57 -0.23", "O -3.34 2.06 -0.03", "O -1.46 -1.87 -1.94", "O -1.57 3.35 -1.65", "O -2.79 -2.90 0.03", "O 0.92 3.87 -1.64", "O -2.05 0.67 -1.95", "O 1.09 -1.31 -2.25", "O 3.25 0.72 -2.22", "O 0.49 1.30 -2.50", "O 3.58 -1.72 -1.57", "W 2.16 2.31 -2.04", "W -3.20 2.26 -1.79", "W -0.51 -0.30 -2.48", "W -3.06 -2.99 -1.71", "W 2.10 -2.99 -1.89", "W -0.51 4.83 -2.44", "W 4.76 -0.46 -2.43"]}, "heaped": {"shape": "three-dimensional", "raised_atoms": 1, "distances_between_neighbours_ang": [2.22, 2.24, 2.28, 2.29, 2.29, 2.32, 2.32, 2.39, 2.44, 2.53, 2.93], "each_atom's_nearest_in_the_slab_ang": ["O 1.87", "O 1.84", "O 1.98, O 2.01, O 2.11, O 2.13", "O 1.96, O 2.07", "O 1.95, O 1.96", "O 3.80"], "heights_over_the_clean_slab's_highest_atom_but_H_ang": [0.41, 0.78, -0.82, 0.03, 0.0, 1.94], "largest_move_of_a_slab_atom_but_H_ang": 0.38, "bader_charge_e": 2.58, "atoms'_Hirshfeld_moments_muB": [1.8, 1.8, 1.9, 1.9, 1.8, 1.8], "moment_of_the_cell_muB": 11.3, "work_function_eV": 4.12, "binding_within_the_cluster_lifted_off_and_frozen_eV": 13.0, "binding_of_that_frozen_cluster_to_the_slab_eV": 8.45, "distance_to_its_periodic_image_ang": 6.7, "atoms_from_its_middle_ang": ["Co 0.67 -1.06 0.02", "Co 0.73 1.13 0.39", "Co 2.39 0.34 -1.21", "Co -1.38 1.00 -0.36", "Co -1.60 -1.28 -0.39", "Co -0.81 -0.12 1.55"], "nearest_slab_atoms_ang": ["O 1.97 2.16 -0.48", "O 1.70 -2.51 -0.56", "O -2.78 -2.85 -0.34", "O -1.39 1.40 -2.28", "O -1.86 -1.19 -2.33", "O 3.32 -1.14 -2.13", "O -3.05 2.22 -0.43", "O 1.16 0.95 -2.81", "O 3.79 1.34 -2.46", "W 2.21 2.57 -2.32", "W -2.98 -2.76 -2.11", "W -3.03 2.51 -2.17", "W -0.37 -0.14 -2.92", "O 0.70 -1.63 -2.91", "W 4.89 -0.18 -2.82", "W 2.18 -2.77 -2.27", "O -1.52 -3.87 -2.58", "O -4.51 -1.57 -2.12"]}}, "states_in_HSE06+D3(BJ)": {"flat": {"moment_of_the_cell_muB": 13.6, "work_function_eV": 3.85}, "heaped": {"moment_of_the_cell_muB": 11.5, "work_function_eV": 3.98}, "clean slab": {"band_edges_from_the_vacuum_on_a_2x2_mesh_through_Gamma_eV": [-9.0, -6.79]}, "D3's_part_of_heaped_less_flat_which_can_jump_with_coordination_eV": 0.18}, "lone_adatom": {"binding_against_the_free_atom_eV": {"r²SCAN+rVV10": 4.23, "PBEsol": 4.44, "rev-vdW-DF2": 3.71, "HSE06+D3(BJ)": 3.49}, "in_r²SCAN+rVV10": {"each_atom's_nearest_in_the_slab_ang": ["O 2.00, O 2.00, O 2.05, O 2.08, O 2.09"], "heights_over_the_clean_slab's_highest_atom_but_H_ang": [-0.95], "largest_move_of_a_slab_atom_but_H_ang": 0.53, "bader_charge_e": 1.34, "atoms'_Hirshfeld_moments_muB": [2.6], "moment_of_the_cell_muB": 2.6, "work_function_eV": 5.72}}, "free_atom's_unpaired_electrons": {"r²SCAN+rVV10": 3.0, "PBEsol": 3.0, "rev-vdW-DF2": 3.0, "HSE06+D3(BJ)": 3.0}, "bulk_metal_cohesive_energy_eV": {"r²SCAN+rVV10": 4.89, "PBEsol": 5.82, "rev-vdW-DF2": 5.17}, "fcc_Co_over_the_hcp_that_is_the_reference_eV": {"r²SCAN+rVV10": -0.04, "PBEsol": 0.02, "rev-vdW-DF2": 0.02}, "clean_slab_in_r²SCAN+rVV10": {"band_edges_from_the_vacuum_on_a_2x2_mesh_through_Gamma_eV": [-8.25, -6.91]}, "other_runs": "Those of the lone adatom, the clean slab and the other references are in this pair's record of two atoms, and each smaller cluster's in its own.", "notes_on_the_results": {"doubts": ["Under the lone adatom, a slab atom over 4.5 Å away moved by 0.4 Å, so its energy may include a change of the surface itself.", "The lone adatom lies 0.9 Å below the slab's highest atom but H, and so in the surface or a hollow of it.", "An atom of the flat cluster of 5 lies 0.9 Å below the slab's highest atom but H, and so in the surface or a hollow of it.", "Under the flat cluster, a slab atom over 4.5 Å away moved by 0.6 Å, so its energy may include a change of the surface itself.", "An atom of the flat cluster lies 0.8 Å below the slab's highest atom but H, and so in the surface or a hollow of it.", "An atom of the heaped cluster lies 0.8 Å below the slab's highest atom but H, and so in the surface or a hollow of it.", "In r²SCAN+rVV10 the lone adatom has sunk into the surface, while 2 of the 6 atoms of the cluster that the energies use lie over 1.5 Å higher. So its bindings against lone adatoms include the cost of bringing those up, and don't say how atoms bind when they meet on top of the surface.", "The program questioned the state or energy of the lone adatom in HSE06+D3(BJ) (dispersion_reference_change), the flat cluster in HSE06+D3(BJ) (dispersion_reference_change, unfinished_search), the heaped cluster in HSE06+D3(BJ) (dispersion_reference_change) and the clean slab in HSE06+D3(BJ) (dispersion_reference_change)."]}, "run_times": ["relaxations with a learned potential, and not DFT, 5 runs (134 atoms): 2 to 53 s each on one shared H100.", "search for a cluster's structures on the learned potential PET-MAD-S v1.6.0 (134 atoms): 1,995 s on 8 vCPUs (AMD EPYC).", "search for a cluster's structures on the learned potential PET-OMat-S v1.0.0 (134 atoms): 2,095 s on 8 vCPUs (AMD EPYC).", "r²SCAN+rVV10 points of a first look at a cluster, in the DFT code, 12 runs (134 atoms): 329 to 963 s each on 8 vCPUs (AMD EPYC, AMD EPYC 9755, Intel Xeon).", "r²SCAN+rVV10 points of a first look at a cluster (first steps chosen on PET-MAD-S v1.6.0, corrected to them), in the DFT code, 11 runs (134 atoms): 418 to 1,341 s each on 8 vCPUs (AMD EPYC, AMD EPYC 9755, Intel Xeon).", "r²SCAN+rVV10 points of a first look at a cluster (first steps chosen on PET-OMat-S v1.0.0, corrected to them), in the DFT code, 10 runs (134 atoms): 356 to 1,564 s each on 8 vCPUs (AMD EPYC, AMD EPYC 9755, Intel Xeon).", "r²SCAN+rVV10 points that relax a cluster (first steps chosen on PET-MAD-S v1.6.0, corrected to them), in the DFT code, 7 runs (134 atoms): 1,545 to 2,623 s each on 8 vCPUs (AMD EPYC, Intel Xeon).", "r²SCAN+rVV10 points that relax a cluster (first steps chosen on PET-OMat-S v1.0.0, corrected to them), in the DFT code, 5 runs (134 atoms): 1,227 to 6,327 s each on 8 vCPUs (AMD EPYC, Intel Xeon).", "r²SCAN+rVV10 points that relax a cluster, in the DFT code (134 atoms): 1,766 s on 8 vCPUs (Intel Xeon).", "r²SCAN+rVV10 points that relax a cluster, with the search for lower states, in the DFT code (134 atoms): 3,777 s on 16 vCPUs (AMD EPYC).", "r²SCAN+rVV10 points that relax a cluster, with the search for lower states (first steps chosen on PET-MAD-S v1.6.0, corrected to them), in the DFT code, 2 runs (134 atoms): 4,112 to 7,708 s each on 16 vCPUs (AMD EPYC).", "search for a cluster's structures at the lone adatom's depth, on the learned potential PET-MAD-S v1.6.0 (134 atoms): 448 s on 16 vCPUs (AMD EPYC).", "search for a cluster's structures at the lone adatom's depth, on the learned potential PET-OMat-S v1.0.0 (134 atoms): 473 s on 16 vCPUs (AMD EPYC).", "PBEsol points that relax a cluster, with the search for lower states (first steps chosen on PET-MAD-S v1.6.0, corrected to them), in the DFT code, 2 runs (134 atoms): 1,117 to 2,397 s each on 16 vCPUs (AMD EPYC, Intel Xeon).", "PBEsol points that relax a cluster, with the search for lower states, in the DFT code (134 atoms): 596 s on 16 vCPUs (AMD EPYC).", "rev-vdW-DF2 points that relax a cluster, with the search for lower states (first steps chosen on PET-MAD-S v1.6.0, corrected to them), in the DFT code, 2 runs (134 atoms): 1,455 to 4,049 s each on 16 vCPUs (AMD EPYC, Intel Xeon).", "HSE06+D3(BJ) single point of a cluster on its slab, with the search for lower states, in the DFT code, 2 runs (134 atoms): 729 to 992 s each on one H100.", "r²SCAN+rVV10 single points of a cluster lifted off its slab, with the search for lower states, in the DFT code, 2 runs (6 atoms): 1,367 to 1,783 s each on 8 vCPUs (Intel Xeon)."]}